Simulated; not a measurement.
{"formula": "LiHgNpO5", "space_group": "C2/c", "property": "spin–orbit splittings at the band edges", "method": {"name": "r²SCAN with spin–orbit coupling", "program": "dft", "known_error": "In our tests on 11 semiconductors with no atom heavier than tellurium, r²SCAN's split-off energies were typically 5% under the measured ones (in Carrier and Wei, arXiv:cond-mat/0403409), while its gaps are usually too narrow, and its spin splittings have had only one test against measurement (Sakano et al., arXiv:1205.3005)."}, "notes": ["The bands, and so the gap, were made self-consistent with spin–orbit coupling, with no atom moved.", "The crystal has an inversion, which with time reversal keeps every level twofold, so no band's spins are split.", "Coordinates of k are in the reciprocal axes of the conventional cell.", "The remaining notes are on the crystal's structure and ground state.", "Where empty 5f levels set the gap, that in r²SCAN can be far narrower than a hybrid functional's, and we haven't tested it against measurement.", "With spin–orbit coupling a gap in r²SCAN is usually too narrow, so it needn't be nearer the real one than the gap without."], "structure": {"cell": {"a": 6.449, "b": 10.279, "c": 7.726, "beta": 112}, "sites": [["Li", "4e", 0, 0.0372, 0.25], ["Hg", "4e", 0, 0.4315, 0.25], ["Np", "4c", 0.25, 0.25, 0], ["O", "4e", 0, 0.6835, 0.25], ["O", "8f", 0.0416, 0.1669, 0.0672], ["O", "8f", 0.2312, 0.4285, 0.1346]], "relaxed_in": "r²SCAN", "starting_structure": "a calculated one from the Alexandria database"}, "values": {"r²SCAN_gap_without_the_coupling_eV": 1.2, "r²SCAN_gap_with_the_coupling_eV": 0.83, "valence_top_at": "zone-boundary point k = (0, 1, 0)", "conduction_bottom_at": "zone-boundary point k = (0, 1, 0)", "valence_spin_splitting_meV": 0, "valence_spin_splitting_coefficient_α_eV_Å": 0, "conduction_spin_splitting_meV": 0, "conduction_spin_splitting_coefficient_α_eV_Å": 0}, "ground_state": {"method": "r²SCAN", "program": "dft", "energy_above_hull_meV_per_atom": 34, "magnetic_order": "none"}, "notes_on_the_results": {"notes": ["Without the coupling, neither edge is a threefold level that lies clear of the other bands, so no split-off energy is given."]}, "run_times": {"this_property": ["r²SCAN+SOC single point with band energies (16 atoms, 45 k-points, with a search for the band edges over many further k-points): 2.3 min on 16 vCPUs (AMD EPYC)."]}}